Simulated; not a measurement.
{"formula": "KTi2F7", "space_group": "P2/m", "property": "band gap", "method": {"name": "HSE06, without phonons or spin–orbit coupling", "program": "dft", "known_error": "In our tests on 44 magnetic insulators of 3d metals, HSE06 missed the measured gap, mostly an edge of absorption, by 0.7 eV on average, and was usually too wide."}, "notes": ["Whether the gap is direct is judged in the zone of the magnetic cell, which is twice as large as the crystal's primitive cell and folds its bands.", "Excitations within a partly filled d shell can absorb light far below this gap.", "The remaining notes are on the crystal's structure and ground state.", "r²SCAN+U can choose the wrong magnetic order, or give one to a crystal that really has none.", "A U can give moments to a compound with one d electron that really has none, as it does the metal SrVO₃, and VO₂, whose ions really pair.", "With a U, an order of the d orbitals can distort a crystal far more than it really does."], "structure": {"cell": {"a": 6.02, "b": 4.002, "c": 6.183, "beta": 116.64}, "sites": [["K", "1a", 0, 0, 0], ["Ti", "2n", 0.3085, 0.5, 0.6955], ["F", "1h", 0.5, 0.5, 0.5], ["F", "2m", 0.2975, 0, 0.6996], ["F", "2n", 0.0339, 0.5, 0.3296], ["F", "2n", 0.3374, 0.5, 0.0549]], "relaxed_in": "r²SCAN+U (U = 1.4 eV on Ti)", "starting_structure": "a calculated one from the Materials Project"}, "values": {"band_gap_eV": 3.07, "gap_type": "indirect", "least_direct_gap_eV": 3.13, "sizes_of_the_largest_moments_within_atomic_spheres_μB": {"Ti": 0.74}}, "ground_state": {"method": "r²SCAN+U", "program": "dft", "energy_above_hull_meV_per_atom": 3, "band_gap_eV": 1.84, "magnetic_order": "antiferromagnetic"}, "notes_on_the_results": {"notes": ["The remaining notes are on the crystal's structure and ground state.", "The crystal's relaxation began in space group Cmmm with 10 atoms in the primitive cell, and didn't keep that symmetry."]}, "run_times": {"this_property": ["HSE06 single point with band energies (20 atoms, 30 k-points, bands at 5 k-points, spin-polarised): 50 s on 16 vCPUs (AMD EPYC)."]}}